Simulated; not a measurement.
{"what": "The least recoil energy that knocks F off a surface, as in sputtering and in the ion step of plasma atomic layer etching", "surface": "bare TiN(100), then modified (added F: 8 in the cell, or 11.2 per nm²)", "kick": "It's given to the F atom, along the outward normal.", "series": "Other records change the material, its ending, the modifier, its coverage, the kicked atoms or the angle.", "method": "Born–Oppenheimer molecular dynamics in plane-wave PAW DFT, with r²SCAN in VASP, a cutoff of 400 eV and no dipole correction. It has a shifted 2×2 mesh, Gaussian smearing of 0.2 eV, whose free energy it follows, and the PAW files F, N and Ti_pv.", "search": "The kicked atoms are given one common velocity, and the rest start still, at 0 K. Velocity Verlet moves them on VASP's forces, with no thermostat and a time step that keeps each move under about 0.1 Å. As bonds stretch, the electrons are solved again from spin-polarised starts, and a lower state is taken. A trial near the threshold then goes back to about where that state became the lower. The energy that it still gains is added to the outward motion of the kicked atoms and their ligands. A trial ends once the leading atom has turned back, or has come clear, with whatever it carries, by 2.5 Å more than the covalent radii's sum and at least 4 Å, or by 0.8 Å less once it's over the whole slab and pulled by under 0.2 eV/Å. One that does neither in 1.6 ps or 700 steps, or that nears the slab's next image, counts as not leaving. One that is clear counts as leaving if it has energy to spare. That is its kinetic energy along the normal, less the binding that remains and the numerical drift of the total energy, of which a hot molecule, or one with atoms that weren't kicked, is charged only its rise's share. The binding comes from the slab and the fragment calculated apart, each neutral and as it stands. Kicks are tried until one that takes it off and one that doesn't lie within 6%. That assumes that a stronger kick never does less, which can fail where the atom runs into others or can take them with it. Where that seemed likely, a weaker kick was tried too.", "limits": "This is one site and one direction, and counts only the first flight. What leaves is taken to be neutral, and the electrons stay in their lowest state that was found. Their total spin is free to change, which a real flight may be too quick for, and would then cost more. There are no vibrations, which would spread the threshold, and no spin–orbit coupling, which would lower it for a heavy open-shell atom. It isn't the ion energy at which sputtering begins, since an ion passes on only part of its energy, and that has to be turned outwards.", "check_against_measurements": "Three thresholds in r²SCAN were checked against electron-beam damage. A threshold's largest part is the energy to free an atom, which was checked by 24 elements' cohesive energies, without zero-point or spin–orbit terms. In r²SCAN those are a mean of 0.36 eV (6%) off, and the differences between elements 0.51 eV (25%), of which 94% have the right sign. The three thresholds meet the marks that were set beforehand, and those differences miss theirs, of 20%. Neither check has a surface of this sort, so it's unchecked.", "slab": "Ti₃₂F₈N₃₂, over 71 Å². The slab was cut from the bulk crystal, with 4 atomic layers. The lowest 2 are held at the bulk's places. The modified layer is the lowest, in r²SCAN+rVV10 in our DFT code, of those that learned potentials proposed after 12,146 trial structures. A plasma leaves a layer that is less ordered, and often thicker. Its lattice is r²SCAN+rVV10's, from our DFT code. Its free atoms were relaxed in r²SCAN in VASP, to a largest force of 0.02 eV/Å.", "threshold_in_r²SCAN": {"eV": 6.28, "between_eV": [6.095, 6.43], "found": "where the spare energy vanishes, by interpolation", "the_F_leaves_just_above_it_as": "F", "ratio_to_the_frozen_removal_energy": 1.13}, "the_kicked_atoms": {"about": "In r²SCAN, before the kick. Bonds are judged by distance, up to 1.25 times the covalent radii's sum, but none is counted between a compound's cations, and only one for an H on a non-metal. Bader's charges scatter by about 0.1 e between like atoms.", "kicked_mass_Da": 19.0, "depth_of_the_F_under_the_highest_atom_Å": 0.0, "bonds_to_the_rest_Å": {"F–Ti": [1.75]}, "Bader_charges_e": {"the_kicked_F": -0.56, "mean_of_the_atoms_that_hold_it": {"Ti": 2.04}}}, "frozen_removal_energy": {"about": "The energy to take the kicked atoms far away with every atom frozen, theirs and the slab's, as single points on the r²SCAN structure. The slab and the free atoms are each neutral, and each the lowest that a few starting spins led to. The other methods start from r²SCAN's electronic states, and only rVV10 has long-range dispersion. Nothing relaxes, so it's more than a desorption energy.", "eV": {"r²SCAN": 5.57, "r²SCAN+rVV10": 5.68, "PBEsol": 5.83, "RPBE": 5.21}, "the_methods": "agree that it costs energy", "spread_eV": 0.62, "spread_%_of_r²SCAN's": 11.2, "moments_in_r²SCAN_μB": {"free F": 1, "the slab that is left": 2.15}, "note": "The slab that is left has 1.0 μB in PBEsol and 1.8 μB in RPBE."}, "trials_in_r²SCAN": [{"kick_eV": 6.095, "outcome": "F comes clear, but would fall back", "after_fs": 79, "steps_calculated": 38, "highest_rise_Å": 2.86, "kinetic_energy_along_the_normal_eV": 0.41, "binding_that_remains_eV": 0.61, "spare_eV": -0.22, "gained_by_changes_of_spin_state_eV": 0.02, "drift_of_the_total_energy_%_of_the_kick": 0.3}, {"kick_eV": 6.43, "outcome": "F leaves", "after_fs": 70, "steps_calculated": 36, "highest_rise_Å": 2.97, "kinetic_energy_along_the_normal_eV": 0.8, "binding_that_remains_eV": 0.61, "spare_eV": 0.18, "gained_by_changes_of_spin_state_eV": 0.03, "drift_of_the_total_energy_%_of_the_kick": 0.1}, {"kick_eV": 8.104, "outcome": "F leaves", "after_fs": 38, "steps_calculated": 28, "highest_rise_Å": 2.5, "kinetic_energy_along_the_normal_eV": 2.77, "binding_that_remains_eV": 0.63, "spare_eV": 2.08, "gained_by_changes_of_spin_state_eV": 0.06, "drift_of_the_total_energy_%_of_the_kick": 0.6}], "the_slowest_flight_that_left": {"about": "In r²SCAN, after the kick of 6.43 eV. The rise, the kinetic energy and the pull are along the normal, for the centre of mass of the kicked atoms with any ligands that hung on them, less any that have broken away. Their moment is that within the PAW spheres, which hold only part of it.", "columns": ["fs", "rise_Å", "kinetic_energy_eV", "the_cell's_potential_energy_eV", "pull_back_eV_per_Å", "moment_μB"], "rows": [[7.01, 0.53, 4.71, 1.71, 4.13, 0.0], [15.71, 1.06, 2.79, 3.51, 2.95, 0.0], [25.03, 1.5, 1.71, 4.56, 2.03, 0.0], [39.22, 2.03, 1.13, 5.22, 0.77, 0.46], [55.82, 2.56, 0.89, 5.48, 0.25, 0.54]], "hardest_pull_eV_per_Å": 4.24, "at_a_rise_of_Å": 0.45, "as_F_comes_clear": {"angle_from_the_normal_deg": 0, "kinetic_energy_of_its_sideways_motion_eV": 0.0, "kinetic_energy_of_the_slab_eV": 0.13, "largest_move_of_an_atom_of_the_slab_Å": 0.23}}, "least_energy_of_a_particle_that_could_give_the_kick": {"about": "By the kinematics of one elastic head-on collision, from the r²SCAN threshold. They hold only for one direct hit from behind the atom, as by an electron that has crossed a thin foil, and aren't thresholds for a plasma's ions.", "an_ion_eV": {"He": 10.9, "Ne": 6.28, "Ar": 7.18, "Kr": 10.4, "Xe": 14.2}, "an_electron_keV": 51.7}, "tests_of_the_method": {"The frozen removal energy in r²SCAN on a shifted 4×4 mesh": {"eV": 5.55, "difference_eV": -0.02, "difference_%": -0.4}}, "structure": {"about": "In Å, with atoms counted from 0.", "cell": [[8.449, 0.0, 0.0], [0.0, 8.449, 0.0], [0.0, 0.0, 22.3]], "symbols": ["Ti", "Ti", "Ti", "Ti", "Ti", "Ti", "Ti", "Ti", "N", "N", "N", "N", "N", "N", "N", "N", "Ti", "Ti", "Ti", "Ti", "Ti", "Ti", "Ti", "Ti", "N", "N", "N", "N", "N", "N", "N", "N", "Ti", "Ti", "Ti", "Ti", "N", "N", "N", "N", "Ti", "Ti", "Ti", "Ti", "N", "N", "N", "N", "F", "F", "F", "F", "Ti", "Ti", "Ti", "Ti", "N", "N", "N", "N", "Ti", "Ti", "Ti", "Ti", "N", "N", "N", "N", "F", "F", "F", "F"], "positions": [[2.112, 4.224, 2.0], [4.224, 6.336, 2.0], [2.112, 0.0, 2.0], [4.224, 2.112, 2.0], [6.336, 4.224, 2.0], [0.0, 6.336, 2.0], [6.336, 0.0, 2.0], [0.0, 2.112, 2.0], [4.224, 4.224, 2.0], [6.336, 6.336, 2.0], [4.224, 0.0, 2.0], [6.336, 2.112, 2.0], [0.0, 4.224, 2.0], [2.112, 6.336, 2.0], [0.0, 0.0, 2.0], [2.112, 2.112, 2.0], [4.224, 4.224, 4.112], [6.336, 6.336, 4.112], [4.224, 0.0, 4.112], [6.336, 2.112, 4.112], [0.0, 4.224, 4.112], [2.112, 6.336, 4.112], [0.0, 0.0, 4.112], [2.112, 2.112, 4.112], [6.336, 4.224, 4.112], [0.0, 6.336, 4.112], [6.336, 0.0, 4.112], [0.0, 2.112, 4.112], [2.112, 4.224, 4.112], [4.224, 6.336, 4.112], [2.112, 0.0, 4.112], [4.224, 2.112, 4.112], [6.337, 4.224, 6.253], [0.0, 6.336, 6.253], [2.112, 4.224, 6.253], [4.224, 6.336, 6.253], [0.0, 4.224, 6.277], [2.112, 6.337, 6.277], [4.224, 4.224, 6.277], [6.337, 6.336, 6.277], [0.0, 4.225, 8.596], [2.112, 6.337, 8.597], [4.224, 4.224, 8.596], [6.336, 6.337, 8.597], [2.112, 4.225, 8.308], [4.224, 6.337, 8.308], [6.336, 4.225, 8.308], [0.0, 6.337, 8.308], [2.112, 6.34, 10.353], [6.336, 2.116, 10.352], [4.224, 4.224, 10.352], [0.0, 4.224, 10.352], [6.337, 0.0, 6.253], [0.0, 2.112, 6.253], [2.112, 0.0, 6.253], [4.224, 2.112, 6.253], [0.0, 0.0, 6.277], [2.112, 2.112, 6.277], [4.224, 0.0, 6.277], [6.337, 2.112, 6.277], [0.0, 0.0, 8.596], [2.112, 2.112, 8.597], [4.225, 0.0, 8.596], [6.337, 2.113, 8.597], [2.112, 0.001, 8.308], [4.224, 2.112, 8.308], [6.336, 0.001, 8.308], [0.0, 2.112, 8.308], [2.112, 2.116, 10.352], [4.225, -0.001, 10.352], [0.0, -0.001, 10.352], [6.336, 6.34, 10.352]], "held_atoms": [0, 1, 2, 3, 4, 5, 6, 7, 8, 9, 10, 11, 12, 13, 14, 15, 16, 17, 18, 19, 20, 21, 22, 23, 24, 25, 26, 27, 28, 29, 30, 31], "kicked_atoms": [48], "direction_of_the_kick": [0, 0, 1], "moves_of_over_0.2_Å_by_the_end_of_the_trial_at_6.43_eV": {"Ti 41": [0.0, 0.0, 0.23], "F 48": [0.0, -0.01, 2.97]}}, "run_times": ["r²SCAN relaxation in VASP (72 atoms): 1,376 s on 32 vCPUs (AMD EPYC).", "single point in VASP (r²SCAN), 7 runs (71 to 72 atoms): 171 to 2,298 s each on 32 vCPUs (AMD EPYC, Intel Xeon).", "single points of a free atom or molecule in VASP, in several spin states (r²SCAN) (1 atoms): 45 s on 16 vCPUs (AMD EPYC).", "a leg of a r²SCAN trajectory in VASP, 9 runs (72 atoms): 3,146 to 6,574 s each on 32 vCPUs (AMD EPYC, Intel Xeon).", "single points in VASP (r²SCAN, r²SCAN+rVV10, PBEsol, RPBE), 2 runs (71 to 72 atoms): 496 to 652 s each on 32 vCPUs (AMD EPYC, Intel Xeon).", "single points of a free atom or molecule in VASP, in several spin states (r²SCAN, r²SCAN+rVV10, PBEsol, RPBE) (1 atoms): 59 s on 16 vCPUs (AMD EPYC).", "r²SCAN single point in VASP, with Bader's charges by critic2 (72 atoms): 188 s on 32 vCPUs (Intel Xeon)."]}